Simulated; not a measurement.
{"conductor": "NiAl (CsCl type)", "grain_boundary": "asymmetric 52.2° boundary (3 -4 0)/(2 -11 10) (Σ75)", "guest": "O", "series": ["One O atom in each repeat of the asymmetric 52.2° boundary (3 -4 0)/(2 -11 10) (Σ75) of NiAl (CsCl type)"], "method_of_the_energies": "Plane-wave PAW DFT in our DFT code, at 0 K, without vibrations or spin–orbit coupling. The periodic cell has 312 atoms, and two boundaries about 15 Å apart, which an inversion makes alike. r²SCAN relaxed its atoms (to 0.015 eV/Å, on a coarser mesh, and without the program's test for saddles) and its third vector. The energies are single points on a mesh of 18 k-points in the whole zone, in a single layer along the normal, with a Gaussian smearing of 0.15 eV extrapolated to none, and with the search for lower electronic states on. Those in PBEsol and RPBE are on r²SCAN's structures, scaled evenly to each method's own bulk volume. The plane waves fade out smoothly around 540 eV in r²SCAN, 510 eV in PBEsol and 510 eV in RPBE. The segregation energy is the cost of moving the guest to the boundary from the perfect crystal, so a negative one favours the boundary. In the perfect crystal the guest is taken as an added atom, and has the lowest of 1 form that r²SCAN relaxed, in holes that a learned potential proposed. That cell is fixed, and has 144 sites and 84 k-points. Any of the host's formula units that are gained or lost count at the bulk's energy. The clean boundary has the same cutoffs and k-points.", "method_of_the_resistance": "Landauer transmission at zero bias between two semi-infinite perfect crystals, from plane-wave PAW DFT in our DFT code, in r²SCAN, PBEsol and LAK (the meta-GGA of Lebeda, Aschebrock and Kümmel), all on one structure. The junction's potential comes from a slab of 471 atoms, with about 15 Å or more of each crystal, k-points that span 38 Å or more, a Gaussian smearing of 0.1 eV and no search for lower electronic states. Each crystal's potential comes from a bulk run of its own. The plane waves fade out smoothly around 540 eV in r²SCAN, 510 eV in PBEsol and 570 eV in LAK. The conductance per area, G, is averaged over the electrons' energies at 300 K, with the atoms at rest, and is summed over 50 inequivalent k-points in r²SCAN, on a fixed mesh of 12×8. With G₁ and G₂ the perfect crystals' ballistic conductances, the specific resistance is 1/G − (1/G₁ + 1/G₂)/2, a formula that takes the arriving electrons' directions to be randomised. 1 fΩ m² is 10⁻¹⁵ Ω m². The junction is one boundary of the periodic cell, cut midway to the next on each side, and not relaxed again. The program's second, refined self-consistent run was left out.", "structure_found_by": "The clean boundary is the lowest that r²SCAN relaxed after a search on learned potentials. The learned potential PET-MAD relaxed one O atom in each of 209 of the boundary's holes, which gave 141 unlike sites that lie within 4 Å of its plane and beside a disturbed atom. This series takes that potential's three lowest, and others spread evenly over its ranks. This one was number 100 from the lowest, and r²SCAN relaxed it, with no annealing. The guests repeat with the cell.", "tests": "For three lone O and C atoms at such boundaries in Ru and Cu, finer meshes at the boundary changed the segregation energy by at most 0.025 eV (2.5%). A finer sum over k-points, with 15 Å of each crystal in place of 11, changed the added resistance by at most 3% of itself. Thicker grains weren't tested with a guest. Without one, grains about 1.7 times as thick changed the resistance by 7% in MoSi2, by 4% in Cu and by under 2% in seven other conductors. On 15 ordered grain boundaries in 11 conductors, 25 Å of each crystal in the slab changed the resistance by at most 0.5%. As a second code, SIESTA with TBtrans repeated 21 of our smaller general boundaries and faults in PBEsol, on the same structures and by the same formula. Of those, 9 had guests, and all were drawn at random. Our DFT code's whole resistance differed from SIESTA's by a median 0.9%, and by at most 19%.", "lab_check": "We found no usable measurement of what a known amount of an impurity adds to a boundary's resistance. On elemental metals' clean boundaries this method missed its lab check, as in earlier studies, since real polycrystals resisted up to several times as much. These energies haven't been compared with measurements.", "geometry": {"chosen": "At random, from the boundaries with unlike planes on the two sides that fit a small periodic cell, are turned by over 15° and lie over 10° from a symmetric one, leaving out those near Σ3 to Σ11. It stands for a general boundary, but isn't a draw from a real film's.", "lower grain": {"plane": "(3 -4 0)", "along_x": "[0 0 -1]"}, "upper grain": {"plane": "(2 -11 10)", "along_x": "[-1 -2 -2]"}, "disorientation_deg": 52.2, "that_smallest_equivalent_rotation's_axis_from_the_boundary's_normal_deg": 90, "sigma": 75, "largest_strain_of_either_grain_in_the_plane_percent": 0.0, "r²SCAN_lattice_constants_A": [2.864, 2.864, 2.864]}, "doubts": ["Some of these results are doubtful; see the notes after them."], "guests_per_nm2": 0.81, "resistance": {"r²SCAN": {"specific_resistance_fOhm_m2": 0.796, "conductance_per_fOhm_m2": 0.566, "perfect_crystal's_ballistic_conductance_per_fOhm_m2": {"lower grain": 1.03, "upper grain": 1.04}, "percent_of_channels_reflected": {"lower grain": 44.8, "upper grain": 45.3}, "percent_that_must_reflect_for_want_of_a_channel_at_the_same_wavevector_of_this_cell": {"lower grain": 4.0, "upper grain": 4.0}, "change_in_the_resistance_on_every_other_k_point_percent": 0.6}, "PBEsol": {"specific_resistance_fOhm_m2": 0.757, "conductance_per_fOhm_m2": 0.5798, "perfect_crystal's_ballistic_conductance_per_fOhm_m2": {"lower grain": 1.03, "upper grain": 1.04}, "percent_of_channels_reflected": {"lower grain": 43.7, "upper grain": 44.1}, "percent_that_must_reflect_for_want_of_a_channel_at_the_same_wavevector_of_this_cell": {"lower grain": 3.0, "upper grain": 4.0}, "change_in_the_resistance_on_every_other_k_point_percent": 0.5}, "LAK": {"specific_resistance_fOhm_m2": 0.857, "conductance_per_fOhm_m2": 0.547, "perfect_crystal's_ballistic_conductance_per_fOhm_m2": {"lower grain": 1.02, "upper grain": 1.04}, "percent_of_channels_reflected": {"lower grain": 46.6, "upper grain": 47.2}, "percent_that_must_reflect_for_want_of_a_channel_at_the_same_wavevector_of_this_cell": {"lower grain": 4.0, "upper grain": 5.0}, "change_in_the_resistance_on_every_other_k_point_percent": 0.7}}, "its_range_across_methods_as_percent_of_their_mean": 12.4, "resistivity_that_one_such_boundary_across_a_line_every_10_nm_would_add_uOhm_cm": {"r²SCAN": 7.96, "PBEsol": 7.57, "LAK": 8.57}, "the_clean_boundary": {"r²SCAN_energy_J_m2": 1.31, "specific_resistance_fOhm_m2": {"r²SCAN": 0.723, "PBEsol": 0.689, "LAK": 0.778}}, "added_resistance": {"fOhm_m2": {"r²SCAN": 0.074, "PBEsol": 0.069, "LAK": 0.079}, "as_percent_of_the_clean": {"r²SCAN": 10.2, "PBEsol": 10.0, "LAK": 10.1}, "agreement": "Every method has the resistance rise.", "fOhm_m2_on_every_other_k_point": {"r²SCAN": 0.075, "PBEsol": 0.07, "LAK": 0.08}}, "the_boundary": {"about": "In r²SCAN, against the perfect crystal with as many atoms. An atom is disturbed if its dozen or so nearest neighbours lie, as a root mean square, over 0.25 Å from their places on either side, where one of the wrong element counts as missing. Those counts, the distances and the holes are of the host's atoms alone. A guest's neighbours reach to 1.25 times its shortest bond to another element, allowing for the atoms' sizes.", "guests": [{"height_over_the_boundary's_plane_A": 2.4, "neighbours_A": [["Al", 1.77], ["Al", 1.82], ["Ni", 1.95], ["Ni", 2.0]], "Voronoi_volume_A3": 8.6}], "the_guest_in_the_bulk": {"sort": "an added atom", "neighbours_A": [["Al", 1.76], ["Al", 1.77], ["Ni", 1.92], ["Ni", 1.93]], "Voronoi_volume_A3": 8.4}, "farthest_that_a_host_atom_moved_A": 0.38, "with_the_guests": {"repeat's_area_A2": 123.0, "excess_volume_A3_per_A2": 0.35, "disturbed_atoms_per_nm2": 45.5, "thickness_of_their_layer_A": 7.0, "change_in_pairs_within_2.67_A_per_nm2": {"Al–Al": 8.1, "Al–Ni": -34.1, "Ni–Ni": 21.9}, "shortest_distances_A": {"Al–Al": {"here": 2.62, "in_the_bulk": 2.86}, "Al–Ni": {"here": 2.27, "in_the_bulk": 2.48}, "Ni–Ni": {"here": 2.3, "in_the_bulk": 2.86}}, "roomiest_hole's_distance_to_its_atoms_A": {"here": 2.08, "in_the_bulk": 1.6}}, "clean": {"repeat's_area_A2": 123.0, "excess_volume_A3_per_A2": 0.29, "disturbed_atoms_per_nm2": 44.7, "thickness_of_their_layer_A": 6.8, "change_in_pairs_within_2.67_A_per_nm2": {"Al–Al": 7.3, "Al–Ni": -33.3, "Ni–Ni": 17.1}, "shortest_distances_A": {"Al–Al": {"here": 2.61, "in_the_bulk": 2.86}, "Al–Ni": {"here": 2.27, "in_the_bulk": 2.48}, "Ni–Ni": {"here": 2.38, "in_the_bulk": 2.86}}, "roomiest_hole's_distance_to_its_atoms_A": {"here": 2.08, "in_the_bulk": 1.6}}}, "structure": {"repeat_in_the_plane_A": [[8.5913, 0.0, 0.0], [-2.8638, 14.3188, 0.0]], "lower_crystal": {"fills_the_heights_below_A": -0.143, "vectors_A": [[-2.8638, 0.0, 0.0], [0.0, -14.3188, 0.0], [0.0, -4.0093, 0.5728]], "atoms_A": [["Ni", 4.296, 12.314, 0.286], ["Al", 2.864, 14.319, 0.0]]}, "atoms_between_A": [["Al", 5.728, -0.008, -0.009], ["Al", 0.0, 0.0, 0.0], ["Al", 2.864, 0.008, 0.009], ["Ni", 1.428, 12.296, 0.092], ["Ni", -1.432, 12.322, 0.104], ["Ni", 4.305, 12.292, 0.107], ["Al", -0.023, 10.296, 0.38], ["Al", 5.733, 10.295, 0.409], ["Al", 2.888, 10.287, 0.415], ["Ni", 1.405, 8.284, 0.809], ["Ni", -1.431, 8.271, 0.832], ["Ni", 4.32, 8.277, 0.833], ["Al", 2.844, 6.306, 1.173], ["Al", -0.01, 6.292, 1.18], ["Al", 5.743, 6.296, 1.203], ["Ni", 4.257, 4.333, 1.575], ["Ni", 7.188, 4.302, 1.601], ["Ni", 1.43, 4.298, 1.627], ["Al", -0.01, 2.298, 1.89], ["Al", 5.73, 2.319, 1.904], ["Al", 2.881, 2.316, 1.904], ["Ni", 4.314, 0.303, 2.049], ["Ni", 7.155, 0.287, 2.057], ["Ni", 1.444, 0.321, 2.082], ["Al", 2.868, 12.58, 2.106], ["Al", -0.009, 12.608, 2.141], ["Al", 5.762, 12.594, 2.155], ["Ni", 1.379, 10.595, 2.305], ["Ni", -1.42, 10.577, 2.376], ["Ni", 4.352, 10.554, 2.395], ["Al", 2.822, 8.591, 2.767], ["Al", -0.006, 8.595, 2.819], ["Al", 5.77, 8.576, 2.837], ["Ni", 1.392, 6.618, 3.166], ["Ni", 4.264, 6.615, 3.168], ["Ni", 7.194, 6.578, 3.231], ["Al", 5.679, 4.61, 3.497], ["Al", 0.042, 4.58, 3.614], ["Al", 2.809, 4.586, 3.64], ["Ni", 1.414, 2.536, 3.916], ["Ni", 7.18, 2.616, 3.983], ["Ni", 4.338, 2.645, 4.02], ["Ni", 4.293, 12.844, 4.072], ["Ni", 1.447, 12.91, 4.102], ["Al", -0.03, 0.573, 4.107], ["Al", 5.757, 0.631, 4.111], ["Al", 2.926, 0.625, 4.115], ["Ni", -1.37, 12.94, 4.206], ["Al", 2.782, 10.833, 4.218], ["Al", 0.017, 10.891, 4.348], ["Al", 5.833, 10.869, 4.409], ["Ni", 4.253, 8.878, 4.718], ["Ni", 1.35, 8.84, 4.889], ["Ni", -1.309, 8.869, 4.904], ["Al", 2.819, 6.945, 5.106], ["Al", 5.7, 6.952, 5.192], ["Al", -0.015, 6.794, 5.292], ["Ni", 7.019, 4.873, 5.366], ["Ni", 4.289, 4.901, 5.511], ["Al", 2.915, 2.757, 6.005], ["Ni", 4.125, 11.072, 6.032], ["Al", 2.934, 13.143, 6.056], ["Al", 0.078, 3.023, 6.068], ["Ni", 1.37, 0.839, 6.074], ["Al", 5.668, 13.028, 6.135], ["Al", 5.832, 2.912, 6.139], ["Ni", 1.519, 11.111, 6.184], ["Al", 0.156, 13.246, 6.226], ["Ni", 7.238, 0.873, 6.245], ["Ni", 4.486, 0.921, 6.275], ["Ni", -1.188, 11.252, 6.362], ["Al", 5.679, 9.195, 6.682], ["Al", 2.894, 9.139, 6.862], ["Al", 2.187, 5.15, 6.907], ["Ni", 3.94, 6.945, 7.193], ["Ni", 1.283, 7.375, 7.248], ["Ni", -0.162, 5.26, 7.26], ["Al", 0.097, 9.507, 7.316], ["Ni", -1.362, 7.529, 7.346], ["Al", 5.814, 5.443, 7.356], ["Ni", 5.453, 11.156, 7.912], ["Al", 3.09, 11.48, 8.121], ["Ni", 0.733, 12.015, 8.271], ["Ni", 2.784, 0.504, 8.283], ["Ni", 1.894, 3.148, 8.291], ["Al", -1.477, 12.825, 8.309], ["Al", 0.356, 1.079, 8.312], ["Ni", 4.566, 13.483, 8.325], ["Al", 2.231, 14.106, 8.403], ["Al", 4.286, 2.428, 8.576], ["Ni", 6.602, 1.726, 8.658], ["Al", -0.435, 3.617, 8.926], ["Al", 3.589, 5.001, 9.122], ["Ni", 1.236, 5.654, 9.217], ["Ni", 5.847, 4.201, 9.289], ["Al", 2.678, 7.653, 9.293], ["Al", -1.144, 6.183, 9.345], ["Al", 6.543, 8.76, 9.389], ["Ni", 5.117, 6.899, 9.392], ["Ni", 0.249, 8.21, 9.494], ["O", 6.023, 10.43, 9.633], ["Ni", 3.819, 9.726, 9.695], ["Al", 1.472, 10.313, 9.869], ["Al", 5.177, 11.948, 10.181], ["Ni", -0.778, 11.13, 10.181], ["Ni", 2.791, 12.469, 10.247], ["Al", 0.441, 13.185, 10.311], ["Ni", -1.946, 13.888, 10.369], ["Al", 2.421, 1.506, 10.505], ["Al", 7.131, 0.163, 10.509], ["Ni", 4.746, 0.826, 10.563], ["Ni", 0.095, 2.078, 10.729], ["Al", 1.581, 4.053, 10.951], ["Al", 6.316, 2.669, 10.964], ["Ni", 3.964, 3.395, 10.99], ["Ni", -0.801, 4.648, 11.176], ["Ni", 3.013, 6.054, 11.249], ["Al", 5.41, 5.405, 11.294], ["Al", 0.652, 6.697, 11.382], ["Ni", 6.851, 7.42, 11.424], ["Al", 4.477, 8.083, 11.516], ["Ni", 2.092, 8.682, 11.574], ["Al", -0.309, 9.368, 11.751], ["Al", 3.415, 10.756, 11.975], ["Ni", 5.861, 10.147, 12.002], ["Ni", 1.018, 11.469, 12.074], ["Al", -1.366, 12.211, 12.228], ["Ni", 4.815, 12.798, 12.354], ["Al", 2.426, 13.478, 12.426], ["Ni", 0.061, 14.213, 12.466], ["Al", 0.547, 0.493, 12.599], ["Ni", 6.767, 1.097, 12.776], ["Ni", 2.037, 2.48, 12.782], ["Al", 4.4, 1.81, 12.809], ["Al", -0.356, 3.091, 12.979], ["Ni", 5.859, 3.792, 13.115], ["Al", 3.466, 4.475, 13.133], ["Ni", 1.066, 5.087, 13.193], ["Al", 7.293, 5.804, 13.313], ["Ni", 4.903, 6.48, 13.412], ["Al", 2.529, 7.119, 13.458], ["Ni", 0.149, 7.789, 13.538], ["Al", 6.35, 8.47, 13.66], ["Ni", 3.95, 9.121, 13.772], ["Al", 1.567, 9.802, 13.84], ["Ni", -0.815, 10.511, 13.933], ["Al", 5.351, 11.158, 14.123], ["Ni", 2.947, 11.813, 14.211], ["Al", 0.573, 12.527, 14.295], ["Ni", -1.825, 13.19, 14.422], ["Al", 4.378, 13.816, 14.561], ["Ni", 4.865, 0.199, 14.633], ["Al", 2.483, 0.868, 14.686], ["Ni", 0.091, 1.5, 14.796], ["Al", 6.308, 2.187, 14.928], ["Ni", 3.935, 2.872, 14.973], ["Al", 1.549, 3.496, 15.025], ["Ni", -0.836, 4.187, 15.143]], "upper_crystal": {"fills_the_heights_above_A": 15.191, "vectors_A": [[-8.5913, 0.0, 0.0], [2.8638, -14.3188, 0.0], [3.8184, 1.3364, 0.1909]], "atoms_A": [["Ni", -0.836, 4.187, 15.143], ["Al", -3.223, 4.855, 15.238]]}}, "notes_on_the_results": {"doubts": ["The segregation energy counts from the guest as an added atom in the bulk. ", "Atoms in the middle between the two boundaries lie up to 0.2 Å from the crystal's sites, so the junction is strained where it meets the perfect crystals, and a longer cell may give other values.", "In r²SCAN, PBEsol and LAK: a crystal's potential in the slab strays from its bulk's by over 0.15 eV somewhere, so the slab may be too short."]}, "run_times": ["relaxations of the guest in the boundary's holes, on the learned potential PET-MAD (312 atoms): 1,050 s on 32 vCPUs (Intel Xeon).", "r²SCAN relaxation of the boundary with its guest, in our DFT code (312 atoms): 551 s on 16 vCPUs (Intel Xeon 6975P-C).", "r²SCAN single points of the grains' perfect crystals, in our DFT code, 2 runs (2 atoms): 10 to 21 s each on one H200.", "r²SCAN relaxation of the clean boundary, in our DFT code (310 atoms): 15 s on one H200.", "relaxations of the guest in the perfect crystal's holes, on the learned potential PET-MAD (145 atoms): 73 s on 32 vCPUs (AMD EPYC).", "r²SCAN relaxation of the guest in the perfect crystal, in our DFT code (145 atoms): 14 s on one H200.", "r²SCAN single point of the perfect supercell, in our DFT code, 2 runs (144 atoms): 7 to 56 s each on one H200.", "r²SCAN single point of the guest in the perfect crystal, in our DFT code (145 atoms): 77 s on one H200.", "PBEsol relaxation of the bulk, in our DFT code (2 atoms): 6 s on 16 vCPUs (AMD EPYC).", "PBEsol single point of the guest in the perfect crystal, in our DFT code (145 atoms): 37 s on one H200.", "PBEsol single point of the perfect supercell, in our DFT code (144 atoms): 54 s on one H200.", "RPBE relaxation of the bulk, in our DFT code (2 atoms): 6 s on 16 vCPUs (AMD EPYC).", "RPBE single point of the guest in the perfect crystal, in our DFT code (145 atoms): 45 s on one H200.", "RPBE single point of the perfect supercell, in our DFT code (144 atoms): 29 s on one H200.", "r²SCAN single point of the bicrystal with its guests, in our DFT code, in which at least one calculation stopped for want of memory: 2,699 s on 32 vCPUs (Intel Xeon).", "r²SCAN single point of the bicrystal with its guests, in our DFT code (312 atoms): 98 s on one H100.", "PBEsol single point of the bicrystal with its guests, in our DFT code (312 atoms): 488 s on 32 vCPUs (AMD EPYC).", "PBEsol single points of the grains' perfect crystals, in our DFT code (2 atoms): 18 s on one H200.", "RPBE single point of the bicrystal with its guests, in our DFT code (312 atoms): 906 s on 32 vCPUs (Intel Xeon).", "RPBE single points of the grains' perfect crystals, in our DFT code (2 atoms): 11 s on one H200.", "r²SCAN single point of the bicrystal, in our DFT code (310 atoms): 71 s on one H200.", "PBEsol single point of the bicrystal, in our DFT code (310 atoms): 29 s on one H200.", "RPBE single point of the bicrystal, in our DFT code (310 atoms): 30 s on one H200.", "r²SCAN transmission in our DFT code (471 atoms): 415 s on one H100.", "PBEsol transmission in our DFT code (471 atoms): 293 s on one H100.", "LAK transmission in our DFT code (471 atoms): 761 s on one H100.", "r²SCAN transmission in our DFT code (470 atoms): 350 s on one H200.", "PBEsol transmission in our DFT code (470 atoms): 267 s on one H200.", "LAK transmission in our DFT code (470 atoms): 378 s on one H200.", "r²SCAN relaxation of the boundary with its guests taken out again, in our DFT code (310 atoms): 523 s on 16 vCPUs (AMD EPYC 9755)."]}